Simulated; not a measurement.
{"material": "amorphous Al₇₃Hf₂₇ oxynitride with 47% N", "nominal_atomic_percent": {"Al": 31.41, "Hf": 11.62, "N": 26.78, "O": 30.19}, "how_its_cells_were_made": "The learned potential PET-MAD-S 1.6 cooled 6 melts of about 100 atoms (starting temperature 3900 to 4400 K) at 86 to 96 K/ps, with its pressure corrected to DFT's, to 45% of their starting temperature, and then to 300 K in a few ps. VASP, in r²SCAN+rVV10 without spin, then relaxed each glass's atoms and volume at 0 K. Springs kept the hot anions from pairing. So fast a quench leaves more disorder than a real glass has, and the composition may really crystallise or unmix.", "cell": "Number 1 of 6. One cell's values scatter about the glass's.", "atoms_in_the_cell": {"Al": 31, "Hf": 12, "N": 27, "O": 30}, "structure": {"method": "A learned potential's quench, last relaxed in r²SCAN+rVV10 by our DFT code.", "cubic_cell_side_angstrom": 10.558, "positions_angstrom": {"Al": [[4.56, 0.23, 9.41], [7.33, 8.69, 8.91], [9.03, 5.39, 3.2], [2.16, 0.08, 7.27], [3.93, 7.46, 1.93], [0.26, 8.26, 5.61], [10.47, 1.22, 10.24], [5.69, 3.07, 4.24], [10.29, 9.8, 8.15], [7.97, 8.44, 6.1], [3.56, 4.26, 2.31], [6.53, 7.91, 3.0], [3.43, 1.24, 5.12], [9.57, 9.12, 0.38], [7.24, 5.68, 4.93], [2.67, 9.49, 4.2], [8.29, 2.92, 5.75], [6.63, 7.07, 0.09], [9.87, 6.98, 9.7], [9.13, 5.46, 6.77], [9.13, 9.31, 3.31], [7.15, 0.12, 7.19], [0.31, 4.74, 1.61], [4.68, 1.3, 1.98], [5.98, 6.27, 7.48], [2.03, 8.27, 9.79], [4.12, 7.81, 8.31], [5.01, 8.89, 5.67], [6.74, 3.22, 7.96], [5.69, 4.33, 10.0], [6.71, 0.34, 4.12]], "Hf": [[0.56, 2.66, 7.85], [1.24, 7.5, 2.41], [1.05, 4.36, 4.59], [3.69, 3.21, 7.38], [7.21, 1.09, 10.48], [1.41, 5.72, 7.49], [4.16, 6.1, 4.87], [2.48, 5.29, 10.34], [9.01, 2.25, 2.72], [0.27, 1.0, 5.16], [1.63, 2.06, 2.31], [8.73, 4.32, 10.12]], "N": [[6.64, 9.76, 5.69], [5.85, 7.49, 9.01], [5.66, 4.84, 4.83], [4.63, 7.34, 6.62], [7.0, 2.98, 9.78], [8.75, 4.63, 4.86], [2.09, 4.03, 8.57], [0.66, 9.78, 6.51], [8.49, 9.4, 7.64], [5.35, 4.49, 8.11], [7.33, 2.14, 4.32], [0.15, 2.68, 3.93], [3.53, 10.02, 5.82], [1.9, 3.94, 1.26], [9.09, 4.18, 1.68], [2.07, 1.85, 6.47], [10.47, 1.47, 1.45], [10.22, 8.71, 2.01], [2.56, 6.89, 8.67], [9.66, 5.56, 8.62], [2.56, 7.31, 0.7], [8.25, 7.93, 10.35], [3.48, 6.0, 2.96], [0.32, 5.75, 3.18], [0.86, 0.7, 8.73], [7.54, 6.67, 6.49], [0.23, 8.6, 9.55]], "O": [[9.42, 0.35, 3.91], [9.86, 2.75, 9.52], [5.0, 0.6, 3.58], [0.23, 4.23, 6.5], [1.49, 8.17, 4.39], [4.56, 2.49, 5.58], [2.66, 3.41, 3.72], [4.95, 3.04, 2.53], [3.1, 8.84, 2.66], [7.36, 9.45, 3.05], [2.66, 5.12, 5.96], [0.27, 5.98, 0.34], [0.01, 6.73, 6.39], [9.65, 1.89, 6.48], [4.18, 1.65, 8.49], [9.0, 0.11, 10.17], [5.31, 0.57, 0.43], [3.41, 9.44, 8.97], [7.65, 6.57, 3.33], [5.67, 7.61, 1.48], [6.98, 5.39, 0.02], [8.08, 4.01, 7.22], [9.23, 8.43, 4.85], [5.22, 7.89, 4.16], [2.06, 0.62, 3.97], [7.02, 1.8, 7.05], [4.29, 4.7, 0.42], [7.47, 1.31, 1.77], [3.07, 1.17, 1.39], [6.3, 10.31, 8.84]]}}, "density": {"method": "The volume that VASP's r²SCAN+rVV10 gave after the learned potential's quench.", "known_error": "It was 4% from the measured density (root mean square) in 45 oxide glasses and dense films.", "g_per_cm3": 5.41}, "thermal_conductivity": {"method": "Calculated by the harmonic theory of Allen and Feldman, in r²SCAN+rVV10 without spin, by our plane-wave PAW DFT code. That relaxed the cell's atoms again at its volume, to 0.003 eV/Å, and found its force constants by perturbation theory, at 500 eV and Γ. They were interpolated to 4×4×4 wavevectors, with the long-ranged forces of the Born charges. A mode's diffusivity sums its couplings to the others by the heat flux, and we gave that sum's delta function a Gaussian's standard deviation of 1.5 meV, which is four spacings of the lower half of the modes. The modes have Bose–Einstein statistics, and the structure is frozen at every temperature. Anharmonicity, the long free paths of sound waves, any electrons' heat and a film's interfaces are left out.", "known_error": "It usually reads low, and it failed its check on films. For about 55 bulk oxide glasses at room temperature, it gave a median 0.8 of the measured value, and 0.65 to 1.1 for eight in ten. About a quarter of those were measured as diffusivities, which we multiplied by our own heat capacities. For 19 oxide and nitride films the median was 0.8 too, but that range was 0.5 to 1.6, and it predicted the changes between one laboratory's films no better than assuming none. In–Zn and In–Ga–Zn oxides read 0.45 to 0.75, and no oxide of Hf or Zr could be checked. Other temperatures are nearly unchecked, and the cold values can be much lower still, as Si₃N₄'s was at 100 K.", "cautions": ["Some of these results are doubtful; see the notes after them."], "at_300_k_w_per_m_k": 0.953, "along_x_y_and_z_at_300_k_w_per_m_k": [0.953, 0.911, 0.996], "by_temperature_w_per_m_k": {"100 K": 0.368, "150 K": 0.573, "200 K": 0.736, "250 K": 0.861, "300 K": 0.953, "400 K": 1.07, "500 K": 1.14, "600 K": 1.19}, "notes_on_the_results": {"cautions": ["In this cell, some interpolated modes away from Γ are imaginary, and are left out."]}}, "dielectric_response": {"method": "Perturbation theory in r²SCAN+rVV10 by our DFT code, on a shifted 2×2×2 mesh, with the ions' part from the harmonic modes at Γ. One soft mode can dominate that part in a cell.", "known_error": "These weren't themselves checked against measurements. In 356 oxide cells both constants were a median 2% above those of a method in VASP, whose static constant erred by about 25% against measured oxides. That one was 1.6 to 1.8 times too high for five of nine films with much La or Zr, and only 0.4 to 0.6 of the four highest measured constants, those of Nb₂O₅, SrTa₂O₆, LaLuO₃ and a bismuth borate.", "electronic_dielectric_constant": 4.2, "static_dielectric_constant": 15.9, "mean_born_charges_e": {"Al": 2.75, "Hf": 4.43, "N": -2.62, "O": -2.25}}, "run_times": ["r²SCAN+rVV10 relaxation, perturbation theory with a field and Allen–Feldman sums in our DFT code (100 atoms): 452 s on 16 vCPUs (AMD EPYC)."]}